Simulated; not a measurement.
{"formula": "Cs2Mo2O7", "space_group": "C2/m", "property": "band gap", "method": {"name": "HSE06, without phonons or spin–orbit coupling, but for the values that name the coupling", "program": "dft"}, "notes": ["Coordinates of k are in the reciprocal axes of the conventional cell.", "The remaining notes are on the crystal's structure and ground state.", "Another structure of this formula, in space group P2_1/c, lies 69 meV per atom below the crystal."], "caution": "The crystal's structure or ground state is in some doubt; see the notes after the results.", "structure": {"cell": {"a": 8.527, "b": 9.896, "c": 5.754, "beta": 95.35}, "sites": [["Cs", "4g", 0, 0.2666, 0], ["Mo", "4i", 0.2211, 0, 0.4782], ["O", "2c", 0, 0, 0.5], ["O", "4i", 0.3199, 0, 0.7565], ["O", "8j", 0.2711, 0.1415, 0.3243]], "relaxed_in": "r²SCAN+rVV10", "starting_structure": "a calculated one from the Alexandria database"}, "values": {"band_gap_eV": 5.16, "gap_type": "indirect", "valence_top_at": "zone-boundary point k = (0, 0, 0.5)", "conduction_bottom_at": "zone-boundary point k = (0, 1, 0.5)", "least_direct_gap_eV": 5.25, "least_direct_gap_at": "zone-boundary point k = (0, 1, 0.5)", "band_gap_with_spin_orbit_eV": 5.15}, "ground_state": {"method": "r²SCAN+rVV10", "program": "dft", "energy_above_hull_meV_per_atom": 71, "band_gap_eV": 4.08, "magnetic_order": "none"}, "notes_on_the_results": {"notes": ["The gap with spin–orbit coupling is HSE06's, less the 0.01 eV that the coupling takes from the gap in r²SCAN on this structure.", "The remaining notes are on the crystal's structure and ground state.", "The crystal's relaxation moved far from the starting structure.", "The crystal lies 71 meV per atom above another structure of this formula, one built by analogy with a form of K₂Mo₂O₇, in space group P-1."], "on_the_method": {"known_error": "In our tests on 35 oxides of early transition metals to which it gave over 4 eV, HSE06's gap was always wider than the measured one, mostly an edge of absorption, by 1.0 eV on average."}}, "run_times": {"this_property": ["HSE06 single point with band energies (11 atoms, 24 k-points, bands at 5 k-points): 22 s on 16 vCPUs (Intel Xeon).", "r²SCAN single point, 2 runs (11 atoms): 8 s (36 k-points) and 19 s (180 k-points) on 4 vCPUs (Intel Xeon).", "r²SCAN single point with band energies (11 atoms, 36 k-points, bands at 100 k-points): 8 s on 16 vCPUs (Intel Xeon).", "r²SCAN single point with band energies (11 atoms, 36 k-points, bands at 45 k-points): 14 s on 4 vCPUs (Intel Xeon).", "r²SCAN+SOC single point with band energies (11 atoms, 36 k-points, with a search for the band edges over many further k-points): 20 s on 16 vCPUs (Intel Xeon).", "Together these used 16 vCPU-minutes.", "Of these, the runs added for a study of the band edges with spin–orbit coupling (methods run: r²SCAN, r²SCAN+SOC) used 10 vCPU-minutes.", "A calculation may also rest on runs that weren't added for it."]}}